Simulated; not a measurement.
{"film": "amorphous In–Zn oxide (In:Zn = 1:3)", "defect": "an oxygen vacancy", "method": "Plane-wave PAW DFT in VASP 6.6.1, with the potentials In_d, Ga_d_GW, Zn, O and H, at 450 eV, in a periodic amorphous cell of about 72 metal atoms, made self-consistent at the one k-point (¼, ¼, ¼). Each run begins with a rough one in PBEsol, which in a charged cell gives a BRMIX warning, as it starts from neutral atoms. Every run is a single point at a structure that r²SCAN relaxed in our DFT code, in a cell that a learned potential had quenched. A defect's structure is a minimum from a search about one site. It needn't be the lowest there, nor its charge the stable one. The cell has one defect for about 100 O, and a uniform background cancels any charge. Its O are matched to the perfect film's by the least movement, which also names any vacant site, and a distance from the defect is from the nearest of that site and its H. r²SCAN and LAK are meta-GGAs, and HSE06 is a screened hybrid. A quadrupole coupling, as NMR sees it, is C_Q = eQV_zz/h, where V_zz is the largest principal value in size of the electric field gradient at the nucleus, with the atoms at rest and no spin. η is that tensor's asymmetry, from 0 to 1, and near 1 the sign of C_Q means little. Q is 2.85783 for ²H, −25.58 for ¹⁷O, 772 for ¹¹⁵In, 107 for ⁷¹Ga and 122 for ⁶⁷Zn, in mb (Pyykkö, Mol. Phys. 116, 1328, 2018), the last good to 8%. The cores are frozen, so their polarisation is left out. The atoms described are any H, any hydroxyl's O, the nearest metal to any H on metal and, where electrons are trapped, the nearby metal or pair of metals whose spheres gain most s electrons in r²SCAN. Beside an H, those must also match the metals that hold the electrons in our DFT code. If that leaves no O or no metal, the most changed one is added, which is that within 4 Å whose 1s level the defect moves most, up or down. In, Ga and Zn count as bonded to O within 2.65, 2.35 and 2.5 Å, and to H within 2.45, 2.2 and 2.25, and H to O within 1.3.", "film's_making": "The film is modelled by 7 cubic, periodic and stoichiometric cells of 153 atoms, with no surface and no hydrogen of their own. A learned potential cooled each from a melt, at 30 K/ps from 1,900 to 700 K, at no pressure. Most compositions were cooled more slowly, but those like this one then tend to crystallise. 3 more of this film's cells were dropped for beginning to crystallise. r²SCAN relaxed the cells to zero pressure, though a cube keeps a shear stress of about 1 GPa, and aged them: it put a vacancy (neutral, and +2) or a proton at each O, or a hydride beside each metal atom, relaxed, undid that and relaxed again, and kept any form that was over 0.04 eV lower with no O–O or metal–metal bond. A wider search can still find lower ones. A sputtered or ALD film isn't made so, and its structure may differ.", "known_errors": "Against PySCF's r²SCAN with all electrons in 11 small molecules, the gradients at In, Ga and Zn were on average 10 to 12% too small with the usual potentials, and 2 to 4% with semicore ones, which free the next s and p shells. With either they were about 4% too small at O, and 3% too large at H. In four cells of amorphous InGaZnO₄, semicore potentials raised In's by 10%, Ga's by 9% and Zn's by 4%. No value here is corrected for that. In five defects' cells with the usual potentials, a cutoff of 600 eV or four k-points moved an element's in r²SCAN by under 1% on average. No larger cell was tried, and no second code has repeated a film.", "lab_check": "Against seven measured couplings of Zn, Ga and O in crystalline oxides and hydroxides, r²SCAN's median miss was 20%, which misses our bar of 15%, LAK's 20% and HSE06's 18%. r²SCAN's were 20 to 26% too small at three Ga, 43% at the one Zn, and up to 17% too large at three O. With semicore potentials, which we tried afterwards, its median miss was 18%. We found none at In or H, or in a film.", "series": "Quadrupole couplings: oxygen vacancies in amorphous In–Zn oxide (In:Zn = 1:3)", "cell": {"name": "cell 2, site 113, from a later search", "atoms_with_no_defect": "In18 Zn54 O81", "side_Å": 12.27, "film's_density_g/cm³": 6.03}, "charge": "+2", "metals_about_the_vacant_site_in_the_perfect_film": "InZn4", "atoms_within_4_Å_of_the_defect_or_described_below,_by_their_numbers_in_this_cell,_xyz_in_Å": "the vacant site: 0.00 0.00 0.00; Zn 63: -0.41 -1.43 -1.27; Zn 29: -1.78 0.67 0.92; O 109: 1.60 -0.93 -1.18; O 96: -1.85 -1.16 0.26; Zn 47: 0.37 -0.97 2.06; In 2: 2.11 1.07 -0.22; O 100: -0.35 0.75 2.38; O 118: 2.12 -0.44 1.39; O 131: 0.68 2.32 -1.10; O 79: -2.06 1.66 -0.83; Zn 69: -0.55 1.58 -2.43; O 87: -0.73 -0.32 -2.88; Zn 55: 2.72 -1.88 0.20; O 83: -0.74 -3.33 -1.02; O 123: -0.28 -2.71 2.34; In 9: -1.11 3.47 -0.28; O 122: 2.54 2.49 1.34; In 0: -1.66 -3.42 0.89; In 12: 0.98 2.53 2.86", "about_this_form": ["The film doesn't go back once this defect is undone, so its changes include a lasting rearrangement."], "nuclei": [{"nucleus": "¹⁷O of atom 96", "is": "the most changed O within 4 Å", "neighbours_(and_how_many_O_each_metal_has)": "Zn at 1.95 Å (4 O), Zn at 2.12 Å (4 O), In at 2.19 Å (5 O), In at 2.35 Å (6 O)", "from_the_defect_Å": 2.2, "in_the_perfect_film": "Zn at 1.94 Å (5 O), In at 2.08 Å (5 O), In at 2.16 Å (6 O)", "moved_from_there_Å": 0.77, "in_the_perfect_film_in_r²SCAN": {"C_Q_MHz": 4.49, "η": 0.55}, "C_Q_MHz": {"r²SCAN": 2.67, "LAK": 2.51, "HSE06": 2.83}, "η": {"r²SCAN": 0.59, "LAK": 0.63, "HSE06": 0.59}}, {"nucleus": "⁶⁷Zn of atom 29", "is": "the most changed metal within 4 Å", "neighbours": "O at 1.95, 1.99, 2.03 and 2.05 Å; nearest metal Zn at 2.94 Å", "from_the_defect_Å": 2.12, "in_the_perfect_film": "O at 1.94, 2.02, 2.05, 2.14 and 2.15 Å; nearest metal Zn at 2.70 Å", "moved_from_there_Å": 0.2, "in_the_perfect_film_in_r²SCAN": {"C_Q_MHz": -14.3, "η": 0.71}, "C_Q_MHz": {"r²SCAN": 23.3, "LAK": 23.7, "HSE06": 23.4}, "η": {"r²SCAN": 0.51, "LAK": 0.51, "HSE06": 0.53}}], "other_atoms_within_4_Å": {"columns": "the atom (and its neighbours), its distance from the defect in Å, C_Q in MHz in the perfect film in r²SCAN, the same here in r²SCAN, LAK and HSE06, and η here in r²SCAN", "rows": ["Zn 63 (4 O) 1.95 -24.9 -20.5 -21.0 -21.4 0.69", "O 109 (In2Zn2) 2.19 2.01 1.42 1.36 1.52 0.57", "Zn 47 (3 O, was 4 O) 2.30 18.4 49.7 50.6 50.3 0.42", "In 2 (5 O, was 6 O) 2.38 135 113 111 119 0.94", "O 100 (In2Zn2) 2.52 2.31 2.72 2.66 2.80 0.30", "O 118 (InZn3, was InZn4) 2.57 2.25 -2.76 -2.64 -2.92 0.74", "O 131 (In2Zn, was In2Zn2) 2.66 1.64 -3.62 -3.37 -3.93 0.81", "O 79 (In2Zn2) 2.77 -2.09 2.80 2.69 2.90 0.53", "Zn 69 (4 O) 2.95 27.6 23.3 23.9 23.8 0.82", "O 87 (Zn4) 2.99 -1.87 -2.47 -2.40 -2.53 0.96", "Zn 55 (4 O) 3.31 -12.7 13.6 14.0 14.1 0.75", "O 83 (InZn3) 3.56 3.39 2.91 2.74 3.04 0.55", "O 123 (In2Zn2) 3.59 -1.58 1.06 -1.00 1.16 0.91", "In 9 (5 O) 3.65 -214 127 126 135 0.93", "O 122 (In3Zn) 3.80 -1.40 -1.27 -1.19 -1.41 0.88", "In 0 (6 O) 3.90 121 -137 -135 -146 0.61", "In 12 (6 O) 3.94 -114 99 98 106 0.85"]}, "run_times": ["r²SCAN ground state, with core levels and field gradients, in VASP, 2 runs (152 to 153 atoms): 319 to 330 s each on 16 vCPUs (Intel Xeon).", "LAK ground state, with core levels and field gradients, in VASP (152 atoms): 646 s on 16 vCPUs (AMD EPYC).", "HSE06 ground state, with core levels and field gradients, in VASP (152 atoms): 1,811 s on 16 vCPUs (Intel Xeon)."]}